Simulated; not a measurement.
{"formula": "Ti3PdPt2ZnIn2", "space_group": "Amm2", "property": "Bader charges", "method": {"name": "r²SCAN, with Bader's analysis of the density", "program": "our DFT code", "known_error": "In our tests on over 100 crystals, our DFT code's and VASP's mean charges of an element differed by 0.01 e in the median, and by about 0.3 e at most, in perchlorates, where our DFT code's match a calculation with all the electrons."}, "notes": ["A Bader charge is not an oxidation state: in a salt it's usually smaller, and in an alloy it also counts how the atoms share the space.", "Our own script averages the atoms' charges, and gives any maximum of the density on a bond between two like atoms of a non-metal or metalloid to those atoms.", "Electrons between the atoms, as in an electride, count as an atom's unless the density has a maximum there.", "The values leave out spin–orbit coupling.", "The remaining notes are on the crystal's structure and ground state.", "r²SCAN can give a metal moments that are too large, or that the real one lacks, and can choose the wrong order."], "structure": {"cell": {"a": 2.988, "b": 13.078, "c": 7.644}, "sites": [["Ti", "2a", 0, 0, 0], ["Ti", "4d", 0, 0.184, 0.405], ["Pd", "2a", 0, 0, 0.5771], ["Pt", "4e", 0.5, 0.166, 0.1052], ["Zn", "2b", 0.5, 0, 0.3048], ["In", "4e", 0.5, 0.1403, 0.7471]], "relaxed_in": "r²SCAN", "starting_structure": "a calculated one from the Open Quantum Materials Database"}, "values": {"mean_charges_e": {"Ti": 1.39, "Pd": -1.01, "Pt": -1.64, "Zn": 0.0, "In": 0.06}, "mean_basin_volumes_Å3": {"Ti": 11.0, "Pd": 19.1, "Pt": 23.2, "Zn": 13.9, "In": 18.5}}, "ground_state": {"method": "r²SCAN", "program": "our DFT code", "energy_above_hull_meV_per_atom": 31, "magnetic_order": "antiferromagnetic"}, "run_times": {"this_property": ["Our DFT code, r²SCAN single point with Bader charges (18 atoms, 300 k-points, spin-polarised): 92 s on 16 vCPUs (AMD EPYC)."]}}